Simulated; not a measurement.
{"formula": "La2Pt3AuSi4", "space_group": "P-4m2", "property": "Bader charges", "method": {"name": "r²SCAN, with Bader's analysis of the density", "program": "our DFT code", "known_error": "In our tests on over 100 crystals, our DFT code's and VASP's mean charges of an element differed by 0.01 e in the median, and by about 0.3 e at most, in perchlorates, where our DFT code's match a calculation with all the electrons."}, "notes": ["Sites are numbered by element in the order of the structure's list, and are given only where an element's atoms differ by 0.05 e or more.", "A Bader charge is not an oxidation state: in a salt it's usually smaller, and in an alloy it also counts how the atoms share the space.", "Our own script averages the atoms' charges, and gives any maximum of the density on a bond between two like atoms of a non-metal or metalloid to those atoms.", "Electrons between the atoms, as in an electride, count as an atom's unless the density has a maximum there.", "The values leave out spin–orbit coupling."], "structure": {"cell": {"a": 4.329, "c": 9.92}, "sites": [["La", "2g", 0, 0.5, 0.2557], ["Pt", "1a", 0, 0, 0], ["Pt", "2g", 0, 0.5, 0.6168], ["Au", "1b", 0.5, 0.5, 0], ["Si", "1c", 0.5, 0.5, 0.5], ["Si", "1d", 0, 0, 0.5], ["Si", "2g", 0, 0.5, 0.8643]], "relaxed_in": "r²SCAN", "starting_structure": "a calculated one from the Alexandria database"}, "values": {"mean_charges_e": {"La": 1.62, "Pt": -1.65, "Au": -0.92, "Si": 0.66}, "charges_of_unlike_sites_e": {"Pt1": -1.15, "Pt2": -1.9, "Si1": 0.82, "Si2": 0.82, "Si3": 0.5}, "mean_basin_volumes_Å3": {"La": 20.2, "Pt": 23.7, "Au": 21.6, "Si": 13.2}}, "ground_state": {"method": "r²SCAN", "program": "our DFT code", "energy_above_hull_meV_per_atom": 12, "magnetic_order": "none"}, "run_times": {"this_property": ["Our DFT code, r²SCAN single point with Bader charges (10 atoms, 486 k-points): 33 s on 4 vCPUs (AMD EPYC)."]}}